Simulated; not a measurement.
{"formula": "BaZrO3", "space_group": "I4/mcm", "property": "vacancy", "of": {"defect": "Ba vacancy", "charge": 0}, "method": {"name": "r²SCAN supercell, relaxed in a fixed cell", "program": "dft", "known_error": "In 25 pure metals the vacancy's energy was 0.3 eV from the measured one on average and up to 1.1 eV off, and five vacancies other than O's in compounds with a gap were 0.2 to 1.1 eV too low; no alloy or metallic compound was checked, and of magnetic compounds only two oxides, whose O vacancies were 0.3 and 0.9 eV too high."}, "notes": ["It is in a supercell of 60 atoms that repeats every 10.3 Å.", "In the compound the chemical potential of Ba is at most its element's, and wherever it is lower, the vacancy costs less by as much.", "Only the neutral defect was calculated, though in a crystal with a gap a charged one may cost less.", "The remaining notes are on the crystal's structure and ground state.", "The gap in r²SCAN is typically 20 to 30% too narrow, by our tests."], "caution": "Some of these results are doubtful; see the notes after them.", "values": {"formation_energy_with_its_atom_put_in_its_element_eV": 9.39, "the_same_with_no_atom_moved_eV": 10.43, "element_as": "bcc Ba (space group Im-3m)", "change_of_net_moment_muB": 1.9}, "structure": {"cell": {"a": 5.946, "c": 8.412}, "sites": [["Ba", "4b", 0, 0.5, 0.25], ["Zr", "4c", 0, 0, 0], ["O", "4a", 0, 0, 0.25], ["O", "8h", 0.2429, 0.7429, 0]], "relaxed_in": "r²SCAN", "starting_structure": "a calculated one from the Materials Project"}, "ground_state": {"method": "r²SCAN", "program": "dft", "energy_above_hull_meV_per_atom": 0, "magnetic_order": "none"}, "notes_on_the_results": {"notes": ["Relaxing moves the nearest atoms: 12 O by 0.07 to 0.17 Å outwards.", "The crystal's gap in r²SCAN is 3.74 eV, and the vacancy leaves 2.0 holes in the valence band or near it. Electrons or holes crowd the band of so small a cell, and an estimate of that, 0.05 eV, has been taken off the energy.", "Many real oxides, nitrides and halides trap a hole on one or two anions beside a cation's vacancy, and a functional without exact exchange tends to spread it. So such a vacancy's empty levels may lie much deeper in the gap, and nothing here shows that it is a shallow acceptor.", "A learned potential (PET-OMat) gave DFT its first guess, and found no other low minimum by pushing the atoms around this vacancy. Three further starting structures for DFT had a new bond between two of the vacancy's anions. Those gave no clearly lower form. Also relaxed: the same site from a starting structure with bonded anions, 0.68 eV higher (its largest move is O's 1.45 Å and its shortest new contact is O–O at 1.49 Å); the same site from a starting structure with bonded anions, 0.71 eV higher (its largest move is O's 1.51 Å and its shortest new contact is O–O at 1.49 Å); the same site from a starting structure with bonded anions, 0.75 eV higher (its largest move is O's 1.54 Å and its shortest new contact is O–O at 1.49 Å)."]}, "run_times": {"this_property": ["The learned potential PET-OMat, relaxations of a supercell with a vacancy (59 atoms, 1 defect position): 34 s on 16 vCPUs (AMD EPYC).", "r²SCAN relaxation in a fixed cell, 6 runs (8 k-points): from 26 s (60 atoms, 5 steps) to 56 s (59 atoms, 11 steps) on 16 vCPUs (AMD EPYC), summing to 4.3 min.", "r²SCAN single point, 13 runs: from 32 s (59 atoms, 8 k-points, spin-polarised) to 97 s (59 atoms, 3×3×3 k-mesh, spin-polarised) on 16 vCPUs (AMD EPYC), summing to 9.4 min.", "r²SCAN single point, 2 runs (10 atoms): 7 s (48 k-points) and 14 s (162 k-points) on 4 vCPUs (AMD EPYC).", "Together these used 3.8 vCPU-hours.", "Its runs, timed or not, include those on the perfect crystal, but not any shared ones behind its element's energy."]}}